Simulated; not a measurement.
{"formula": "GaAlO3", "space_group": "R32", "property": "point defect", "of": {"defect": "Cl on O's site", "site": ["O", "9d", 0.3165, 0, 0]}, "method": {"name": "r²SCAN supercell at one k-point, searched from several starting structures in PBEsol, corrected for its size, and set against HSE06's band edges, with the energies of the states that are stable or nearly so from a larger supercell of 190 atoms", "program": "VASP 6.6.1, with our DFT code for the band edges and the permittivity, and pydefect 0.10.1 for the correction", "known_error": "Twenty donors' levels were 0.15 eV from measured ones on average, but the seven deeper than 0.1 eV were 0.4 off and the worst 1.4; formation energies were 0.5 eV off for Schottky and Frenkel pairs, nearly all in halides, and a like calculation of neutral oxygen vacancies was 0.8 eV off; those tests had no larger supercell."}, "notes": ["Only the nearest neighbours are listed, so longer bonds may be left out. An element's sites are numbered in the order in which the structure lists them. HSE06 often makes so wide a gap too narrow, by a few tenths of an eV or, in the widest, by over 2 eV, so levels may lie further from one edge or both than is given, and one just inside the true gap may be missed. The edges' error also passes into the formation energies of charged states, and of those with a shallow or localised carrier.", "The remaining notes are on the crystal's structure and ground state.", "The gap in r²SCAN is typically 20 to 30% too narrow, by our tests."], "caution": "Some of these results are doubtful; see the notes after them.", "values": {"host_band_gap_eV": 6.02, "stable_charges": [1, 0], "further_charges_may_be_stable": true, "transition_levels": [{"charges": "+1/0", "above_valence_band_eV": null, "below_conduction_band_eV": null}], "formation_energy_with_fermi_level_at_valence_band_top_eV": {"+1": -0.21, "0": null}, "formation_energy_with_fermi_level_in_mid_gap_eV": 2.8, "growth_for_these_energies": {"favours_the_defect": "most", "chemical_potentials_from_elements_at_0_K_eV": {"Cl": -1.74, "O": -3.36}, "in_equilibrium_with": ["the phases into which the crystal would decompose, in its place", "solid Al₂O₃ from the Materials Project", "solid GaO from our own calculations", "solid GaOCl from the Materials Project"]}, "unpaired_electrons": {"+1": 0, "0": 1}}, "structure": {"cell": {"a": 4.876, "c": 13.212}, "sites": [["Ga", "6c", 0, 0, 0.1043], ["Al", "6c", 0, 0, 0.3971], ["O", "9d", 0.3165, 0, 0], ["O", "9e", 0.7055, 0, 0.5]], "relaxed_in": "r²SCAN", "starting_structure": "an ordered model of a disordered alloy, made by putting other elements into a structure from the Materials Project or the Crystallography Open Database and relaxing it with the learned potential PET-OMat"}, "ground_state": {"method": "r²SCAN", "program": "our DFT code", "energy_above_hull_meV_per_atom": 20, "magnetic_order": "none"}, "notes_on_the_results": {"notes": ["Charges from +1 to −1 were calculated, in a supercell of 80 atoms whose images lie 9.8 Å apart. There, at one mean-value k-point, away from Γ, VASP relaxed 18 defect structures with PBEsol, and then, with r²SCAN, the best at each charge that the defect held. A relaxation stops, often at its first step in the second functional, once it is predicted to gain under 4 meV more in the first or 8 meV in the second, and that gain is counted. One that runs out of steps may have up to 50 meV left. The size correction (after Kumagai and Oba) uses a static permittivity of 10.7 to 14.9 by axis. Each of two sites of O had its own search through the charges. The numbers here are for the site O1, on which the defect costs least in r²SCAN, to within 0.05 eV, at a charge of 0.", "Aligned by the mean electrostatic potential, HSE06's valence-band top lies 0.85 eV below r²SCAN's, and its conduction-band bottom 0.22 eV above r²SCAN's, whose gap is 4.96 eV with the supercell's settings. Unless it is said below, a deep level stays put while those edges move, so its depth changes by that edge's shift.", "With r²SCAN, VASP also relaxed the states that are stable or nearly so in a larger supercell, of 190 atoms whose images lie 13.0 Å apart, and corrected them likewise. That changed their energies by −0.04 eV at +1 and −0.15 eV at 0 with the electron trapped. The results include those changes, while the structures, the relaxation that follows a capture and any other state's energy are the first cell's. Counting from the valence-band top, the first cell alone gave (+1/0) at 5.80 eV. Not all of that is settled. A still larger cell might move (+1/0) by up to as much again, either way.", "It isn't known whether the defect can turn negative.", "At a charge of +1, it has 2 Al at 2.15 Å and 2 Ga at 2.33 Å, where O had 2 Al at 1.87 Å and 2 Ga at 2.07 Å. At a charge of 0 the defect has the localised electron. 47% of its orbital is on one Ga, with 31% in all on three O nearby. The Ga's 5 bonds to O, of 1.84 to 2.15 Å, lengthen by between 0.08 and 0.31 Å, and its bond to Cl, of 2.33 Å, lengthens by 0.13 Å. The Ga moves 0.27 Å relative to those neighbours.", "These energies put the crystal 20 meV per atom above its competing phases of other formulas, which is within the functional's error, so it is taken as level with them, which narrows the chemical potentials' range or fixes them.", "The following capture's numbers are only for information, and aren't settled, since the energy of one of its two charges isn't. At a charge of 0 the defect can capture a hole from the valence-band top, which frees 5.69 eV. The atoms then move, by 2.9 amu^½ Å in mass-weighted distance, and give 1.61 eV to phonons, so the emission peaks at 4.09 eV. Of that relaxation, 0.41 eV is the correction for the cell's size, mostly for the ions' polarisation beyond it. The motion and its forces are only those within the cell. By the forces that set off that motion, the phonons' mean energy is 69 meV, and so the Huang–Rhys factor is 23. That makes the band 0.78 eV wide at half its height in the cold, and 0.84 eV at 300 K. The two states' parabolas cross 2.6 eV up, which is the classical barrier to capture without light. Any error in HSE06's gap passes into these energies.", "At a charge of −1 the extra electrons spread widely from each of the search's usual starting structures that settled in PBEsol, whose conduction band lies too low. So four distorted starting structures were relaxed again at a k-point where that band lies 0.75 eV higher. The lowest structure that kept those electrons localised was relaxed in r²SCAN at the usual k-point, and kept them there too.", "The levels on the other site are only for information, and are from r²SCAN's energies in the first supercell, counted from HSE06's valence-band top. On O2 it costs 0.27 eV more in mid-gap, and has (+1/0) at 5.87 eV.", "At a charge of 0 the electron is loosely trapped. In our tests such ones came out up to 1.1 eV deeper than in HSE06, so that charge's energy and levels aren't settled.", "These numbers aren't settled, and are only for information. With the Fermi level at the valence-band top, the formation energy came out at 5.49 eV at a charge of 0. A localised carrier's energy is from an orbital of the distorted cell without it, and moves with its band edge from r²SCAN to HSE06. Counted from the valence-band top, the runs put the level (+1/0) at 5.69 eV.", "With the Fermi level at the valence-band top, the formation energy is 12.54 eV at a charge of −1. By these runs that charge is never stable, and in a larger cell the defect may not keep it.", "Cl₂ and O₂ are taken as no richer than at 1000 K and 1 bar, and all else is at 0 K. With the Fermi level less than 0.21 eV above the valence-band top its energy is below zero, so it would form until it had pushed the Fermi level back."]}, "run_times": {"this_property": ["Our DFT code, r²SCAN single point (10 atoms, 100 k-points): 5 s on 4 vCPUs (AMD EPYC).", "Our DFT code, HSE06 single point with band energies (10 atoms, 4×4×4 k-mesh, bands at 3 k-points): 18 s on 16 vCPUs (AMD EPYC).", "Our DFT code, r²SCAN single point with band energies (10 atoms, 6×6×6 k-mesh, bands at 4 k-points): 8 s on 4 vCPUs (AMD EPYC).", "Our DFT code, r²SCAN DFPT Γ-point phonons, permittivity and Born charges with their ground state (10 atoms, 100 k-points, further k-points of its own for the field's response): 11 s on 16 vCPUs (AMD EPYC).", "pydefect, finite-size charge corrections, 26 runs: 2 to 3 s each on 4 vCPUs (AMD EPYC), summing to 69 s.", "Its runs, timed or not, include those on the perfect crystal, and any on an element, but not those behind its hull of competing phases."]}}